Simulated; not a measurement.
{"series": "A free film of a compound in the phase cubic (Fm-3m) with (100) faces, 8 layers of cations thick, at its crystal's own lattice, bare", "what_changes": "the compound", "about": "These values are gathered from the members' own records, and the series may have further members that aren't given here. A pair of members is compared in the methods that have both. The methods disagree on it if two put it in opposite orders, each by more than any stated margin, and it's otherwise too close to tell if one is within that margin. Signs are counted likewise. A percentage is null where the mean size is within the margin. Agreement between methods doesn't show that they're right.", "quantities": [{"quantity": "the mean surface energy of its two faces, in J/m²", "methods_and_checks": ["Single points, in VASP unless another code is named, on r²SCAN+rVV10 structures that the learned potential PET-MAD searched, at 0 K with static nuclei. One-shot HSE06 is HSE06's energy and levels on r²SCAN+rVV10's orbitals, without self-consistency. r²SCAN+rVV10's bare surface energies, as means over Wulff shapes, against 17 measured on oxides, nearly all by calorimetry on powders: 28% off on average (our mark is 25%), and 7 are too large in size; the changes between them are 79% off (mark 50%), and 37 of 49 go the right way. This missed our marks. The measurements disagree too: monoclinic ZrO2 has 3.45 J/m² by its heat of solution (Radha et al., 2009), and 1.93 by that of adsorbing water (Drazin and Castro, 2015). r²SCAN+rVV10's shifts of the outer atoms, against 18 from diffraction on TiO2, Al2O3, MgO and ZnO: 64% off on average (our mark is 40%), and 12 are too large in size; 16 of 18 have the right sign. This missed our marks. A search with twice the effort, from another seed, found a lower form, by over 0.02 J/m², in 0 of 40 bare films that keep their phase. The largest gain was 0.00 J/m², or 0% of their mean surface energy. The records give the forms so found, but a film with no such start may have missed as much."], "members": [{"member": "HfO2", "note": "It keeps its phase only while its symmetry is held.", "r²SCAN+rVV10": 2.977, "r²SCAN": 2.689, "PBEsol": 2.519, "LDA": 2.758, "one-shot HSE06": 2.521, "HSE06": 2.513}, {"member": "ZrO2", "note": "It keeps its phase only while its symmetry is held.", "r²SCAN+rVV10": 2.687, "r²SCAN": 2.418, "PBEsol": 2.251, "LDA": 2.51, "one-shot HSE06": 2.285, "HSE06": 2.284}], "agreement": {"margin": 0.02, "all methods": {"on_each_member's_sign": {"agree": 2, "disagree": 0}, "on_each_pair's_order": {"agree": 1, "disagree": 0}}, "r²SCAN against r²SCAN+rVV10": {"on_each_member's_sign": {"agree": 2, "disagree": 0}, "on_each_pair's_order": {"agree": 1, "disagree": 0}, "mean_difference": -0.278, "mean_absolute_difference_as_percent_of_the_mean_size": 9.8, "mean_absolute_difference_in_changes_between_members_as_percent_of_their_mean_size": 6.6}, "PBEsol against r²SCAN+rVV10": {"on_each_member's_sign": {"agree": 2, "disagree": 0}, "on_each_pair's_order": {"agree": 1, "disagree": 0}, "mean_difference": -0.447, "mean_absolute_difference_as_percent_of_the_mean_size": 15.8, "mean_absolute_difference_in_changes_between_members_as_percent_of_their_mean_size": 7.6}, "LDA against r²SCAN+rVV10": {"on_each_member's_sign": {"agree": 2, "disagree": 0}, "on_each_pair's_order": {"agree": 1, "disagree": 0}, "mean_difference": -0.198, "mean_absolute_difference_as_percent_of_the_mean_size": 7.0, "mean_absolute_difference_in_changes_between_members_as_percent_of_their_mean_size": 14.5}, "one-shot HSE06 against r²SCAN+rVV10": {"on_each_member's_sign": {"agree": 2, "disagree": 0}, "on_each_pair's_order": {"agree": 1, "disagree": 0}, "mean_difference": -0.429, "mean_absolute_difference_as_percent_of_the_mean_size": 15.1, "mean_absolute_difference_in_changes_between_members_as_percent_of_their_mean_size": 18.6}, "HSE06 against r²SCAN+rVV10": {"on_each_member's_sign": {"agree": 2, "disagree": 0}, "on_each_pair's_order": {"agree": 1, "disagree": 0}, "mean_difference": -0.433, "mean_absolute_difference_as_percent_of_the_mean_size": 15.3, "mean_absolute_difference_in_changes_between_members_as_percent_of_their_mean_size": 21.0}}}, {"quantity": "the film's energy over the compound's usual crystal, in meV per cation", "methods_and_checks": ["Single points, in VASP unless another code is named, on r²SCAN+rVV10 structures that the learned potential PET-MAD searched, at 0 K with static nuclei. One-shot HSE06 is HSE06's energy and levels on r²SCAN+rVV10's orbitals, without self-consistency. r²SCAN+rVV10's bare surface energies, as means over Wulff shapes, against 17 measured on oxides, nearly all by calorimetry on powders: 28% off on average (our mark is 25%), and 7 are too large in size; the changes between them are 79% off (mark 50%), and 37 of 49 go the right way. This missed our marks. The measurements disagree too: monoclinic ZrO2 has 3.45 J/m² by its heat of solution (Radha et al., 2009), and 1.93 by that of adsorbing water (Drazin and Castro, 2015). r²SCAN+rVV10's shifts of the outer atoms, against 18 from diffraction on TiO2, Al2O3, MgO and ZnO: 64% off on average (our mark is 40%), and 12 are too large in size; 16 of 18 have the right sign. This missed our marks. A search with twice the effort, from another seed, found a lower form, by over 0.02 J/m², in 0 of 40 bare films that keep their phase. The largest gain was 0.00 J/m², or 0% of their mean surface energy. The records give the forms so found, but a film with no such start may have missed as much."], "members": [{"member": "HfO2", "note": "It keeps its phase only while its symmetry is held.", "r²SCAN+rVV10": 793.1, "r²SCAN": 766.2, "PBEsol": 702.6, "LDA": 712.5, "one-shot HSE06": 737.6, "HSE06": 735.1}, {"member": "ZrO2", "note": "It keeps its phase only while its symmetry is held.", "r²SCAN+rVV10": 679.1, "r²SCAN": 654.5, "PBEsol": 596.5, "LDA": 600.3, "one-shot HSE06": 634.5, "HSE06": 629.7}], "agreement": {"margin": 3.0, "all methods": {"on_each_member's_sign": {"agree": 2, "disagree": 0}, "on_each_pair's_order": {"agree": 1, "disagree": 0}}, "r²SCAN against r²SCAN+rVV10": {"on_each_member's_sign": {"agree": 2, "disagree": 0}, "on_each_pair's_order": {"agree": 1, "disagree": 0}, "mean_difference": -25.8, "mean_absolute_difference_as_percent_of_the_mean_size": 3.5, "mean_absolute_difference_in_changes_between_members_as_percent_of_their_mean_size": 2.0}, "PBEsol against r²SCAN+rVV10": {"on_each_member's_sign": {"agree": 2, "disagree": 0}, "on_each_pair's_order": {"agree": 1, "disagree": 0}, "mean_difference": -86.6, "mean_absolute_difference_as_percent_of_the_mean_size": 11.8, "mean_absolute_difference_in_changes_between_members_as_percent_of_their_mean_size": 6.9}, "LDA against r²SCAN+rVV10": {"on_each_member's_sign": {"agree": 2, "disagree": 0}, "on_each_pair's_order": {"agree": 1, "disagree": 0}, "mean_difference": -79.7, "mean_absolute_difference_as_percent_of_the_mean_size": 10.8, "mean_absolute_difference_in_changes_between_members_as_percent_of_their_mean_size": 1.6}, "one-shot HSE06 against r²SCAN+rVV10": {"on_each_member's_sign": {"agree": 2, "disagree": 0}, "on_each_pair's_order": {"agree": 1, "disagree": 0}, "mean_difference": -50.1, "mean_absolute_difference_as_percent_of_the_mean_size": 6.8, "mean_absolute_difference_in_changes_between_members_as_percent_of_their_mean_size": 9.6}, "HSE06 against r²SCAN+rVV10": {"on_each_member's_sign": {"agree": 2, "disagree": 0}, "on_each_pair's_order": {"agree": 1, "disagree": 0}, "mean_difference": -53.7, "mean_absolute_difference_as_percent_of_the_mean_size": 7.3, "mean_absolute_difference_in_changes_between_members_as_percent_of_their_mean_size": 7.5}}}, {"quantity": "the film's gap, in eV", "methods_and_checks": ["Single points, in VASP unless another code is named, on r²SCAN+rVV10 structures that the learned potential PET-MAD searched, at 0 K with static nuclei. One-shot HSE06 is HSE06's energy and levels on r²SCAN+rVV10's orbitals, without self-consistency. The crystals' ionisation energies in HSE06, one-shot or self-consistent, against 9 from photoemission on oxides and GaN: 7% off on average (our mark is 10%), and 3 are too large in size; the changes between them are 71% off (mark 50%), and 24 of 27 go the right way. This missed our marks. A search with twice the effort, from another seed, found a lower form, by over 0.02 J/m², in 0 of 40 bare films that keep their phase. The largest gain was 0.00 J/m², or 0% of their mean surface energy. The records give the forms so found, but a film with no such start may have missed as much. One-shot gaps are wider than self-consistent ones by 10% in TiO2, 32% in CeO2, and within 5% of them in our other compounds that had both."], "members": [{"member": "HfO2", "note": "It keeps its phase only while its symmetry is held.", "r²SCAN+rVV10": 2.54, "one-shot HSE06": 3.71, "HSE06": 3.59}, {"member": "ZrO2", "note": "It keeps its phase only while its symmetry is held.", "r²SCAN+rVV10": 2.73, "one-shot HSE06": 3.9, "HSE06": 3.77}], "agreement": {"margin": 0.05, "all methods": {"on_each_member's_sign": {"agree": 2, "disagree": 0}, "on_each_pair's_order": {"agree": 1, "disagree": 0}}, "one-shot HSE06 against r²SCAN+rVV10": {"on_each_member's_sign": {"agree": 2, "disagree": 0}, "on_each_pair's_order": {"agree": 1, "disagree": 0}, "mean_difference": 1.17, "mean_absolute_difference_as_percent_of_the_mean_size": 44.4, "mean_absolute_difference_in_changes_between_members_as_percent_of_their_mean_size": 0.0}, "HSE06 against r²SCAN+rVV10": {"on_each_member's_sign": {"agree": 2, "disagree": 0}, "on_each_pair's_order": {"agree": 1, "disagree": 0}, "mean_difference": 1.04, "mean_absolute_difference_as_percent_of_the_mean_size": 39.7, "mean_absolute_difference_in_changes_between_members_as_percent_of_their_mean_size": 5.3}}}, {"quantity": "the crystal's ionisation energy through the film's faces, as their mean, in eV", "methods_and_checks": ["Single points, in VASP unless another code is named, on r²SCAN+rVV10 structures that the learned potential PET-MAD searched, at 0 K with static nuclei. One-shot HSE06 is HSE06's energy and levels on r²SCAN+rVV10's orbitals, without self-consistency. The crystals' ionisation energies in HSE06, one-shot or self-consistent, against 9 from photoemission on oxides and GaN: 7% off on average (our mark is 10%), and 3 are too large in size; the changes between them are 71% off (mark 50%), and 24 of 27 go the right way. This missed our marks. A search with twice the effort, from another seed, found a lower form, by over 0.02 J/m², in 0 of 40 bare films that keep their phase. The largest gain was 0.00 J/m², or 0% of their mean surface energy. The records give the forms so found, but a film with no such start may have missed as much. One-shot gaps are wider than self-consistent ones by 10% in TiO2, 32% in CeO2, and within 5% of them in our other compounds that had both."], "members": [{"member": "HfO2", "note": "It keeps its phase only while its symmetry is held.", "r²SCAN+rVV10": 8.14, "one-shot HSE06": 8.84, "HSE06": 8.88}, {"member": "ZrO2", "note": "It keeps its phase only while its symmetry is held.", "r²SCAN+rVV10": 7.91, "one-shot HSE06": 8.61, "HSE06": 8.66}], "agreement": {"margin": 0.05, "all methods": {"on_each_member's_sign": {"agree": 2, "disagree": 0}, "on_each_pair's_order": {"agree": 1, "disagree": 0}}, "one-shot HSE06 against r²SCAN+rVV10": {"on_each_member's_sign": {"agree": 2, "disagree": 0}, "on_each_pair's_order": {"agree": 1, "disagree": 0}, "mean_difference": 0.7, "mean_absolute_difference_as_percent_of_the_mean_size": 8.7, "mean_absolute_difference_in_changes_between_members_as_percent_of_their_mean_size": 0.0}, "HSE06 against r²SCAN+rVV10": {"on_each_member's_sign": {"agree": 2, "disagree": 0}, "on_each_pair's_order": {"agree": 1, "disagree": 0}, "mean_difference": 0.745, "mean_absolute_difference_as_percent_of_the_mean_size": 9.3, "mean_absolute_difference_in_changes_between_members_as_percent_of_their_mean_size": 4.3}}}, {"quantity": "the mean surface stress, in N/m", "methods_and_checks": ["Single points, in VASP unless another code is named, on r²SCAN+rVV10 structures that the learned potential PET-MAD searched, at 0 K with static nuclei. One-shot HSE06 is HSE06's energy and levels on r²SCAN+rVV10's orbitals, without self-consistency. It hasn't been checked against measurements. A search with twice the effort, from another seed, found a lower form, by over 0.02 J/m², in 0 of 40 bare films that keep their phase. The largest gain was 0.00 J/m², or 0% of their mean surface energy. The records give the forms so found, but a film with no such start may have missed as much."], "members": [{"member": "HfO2", "note": "It keeps its phase only while its symmetry is held.", "r²SCAN+rVV10": -4.01}, {"member": "ZrO2", "note": "It keeps its phase only while its symmetry is held.", "r²SCAN+rVV10": -3.8}]}]}